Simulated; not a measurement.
{"formula": "Y8GaGe3Te4", "space_group": "R-3m", "property": "orbital make-up of the electronic states", "method": {"name": "r²SCAN+rVV10, with Löwdin's projections of the states", "program": "our DFT code", "known_error": "In our tests on 61 crystals, our DFT code and VASP agreed within 0.05 eV on a centre and 1 point on a share nine times in ten, but another choice of orbitals often changes a share by 10 to 60% of itself, and typically moves a centre by 0.1 eV, or by 0.3 for an early metal's d and 0.7 for a metal's p."}, "notes": ["Our DFT code projects the states on free atoms' orbitals, made orthogonal by Löwdin's method, and our own script averages over energy, so counts and shares are approximate.", "A shell's centre is the mean energy of the middle 80% of its filled states, over all its element's atoms, and its marks are the means around their 10% and 90% points. Its count includes its share of the bonds, so a formally empty shell has one too.", "Energies are from the Fermi level, and states are counted down to −17 eV. A shell may have gaps between its marks, so its centre is a mean and needn't be a level. Weight in a distant band can pull a mark far out, and the centre too.", "Densities of states are of both spins, and are converged to about 5%, except beside narrow peaks and in dips. Those at the Fermi level are averaged over about 0.1 eV, so beside a steep edge they take in its tail.", "The rest of the states lies in shells that aren't named, such as most elements' outer s, or in no orbital, as between the atoms. Most metals' empty p shells aren't projected on, so their neighbours' counts and shares take in part of that weight.", "The d shell of Y is wide enough to take in part of the neighbours' states, so its weight in the filled states and at the Fermi level can be too high.", "These states are calculated without spin–orbit coupling, which would split Te 5p."], "caution": "The crystal's structure or ground state is in some doubt; see the notes after the results.", "structure": {"cell": {"a": 8.415, "c": 21.439}, "sites": [["Y", "6c", 0, 0, 0.2607], ["Y", "18h", 0.1658, 0.8342, 0.592], ["Ga", "3a", 0, 0, 0], ["Ge", "9e", 0.5, 0, 0], ["Te", "3b", 0, 0, 0.5], ["Te", "9d", 0.5, 0, 0.5]], "relaxed_in": "r²SCAN+rVV10", "starting_structure": "a calculated one from the Alexandria database"}, "values": {"filled_shells": {"Y 4d": {"electrons_per_atom": 2.0, "centre_eV": -2.28, "lower_mark_eV": null, "upper_mark_eV": -0.4}, "Ga 4s": {"electrons_per_atom": 1.3, "centre_eV": -5.79, "lower_mark_eV": -6.0, "upper_mark_eV": -4.1}, "Ga 4p": {"electrons_per_atom": 2.5, "centre_eV": -0.82, "lower_mark_eV": -3.0, "upper_mark_eV": -0.1}, "Ge 4s": {"electrons_per_atom": 1.4, "centre_eV": -7.82, "lower_mark_eV": -8.2, "upper_mark_eV": -6.8}, "Ge 4p": {"electrons_per_atom": 3.3, "centre_eV": -1.38, "lower_mark_eV": -2.8, "upper_mark_eV": -0.6}, "Te 5s": {"electrons_per_atom": 1.6, "centre_eV": -11.8, "lower_mark_eV": -12.1, "upper_mark_eV": -11.2}, "Te 5p": {"electrons_per_atom": 4.6, "centre_eV": -3.44, "lower_mark_eV": -4.5, "upper_mark_eV": -2.1}}, "states_at_the_fermi_level_per_eV_per_atom": 0.4, "mean_states_per_eV_per_atom_in_ranges_from_the_fermi_level": {"−1.5 to 0 eV": 0.67, "−0.3 to 0 eV": 0.47, "0 to 0.3 eV": 0.24, "0 to 1.5 eV": 0.28}, "shares_at_the_fermi_level_percent": {"Y 4d": 57, "Ga 4p": 21, "Ge 4p": 14, "Te 5p": 5, "the rest": 2}, "states_at_the_fermi_level_per_eV_per_atom_of_its_element": {"Y 4d": 0.46, "Ga 4s": 0.001, "Ga 4p": 1.36, "Ge 4s": 0.002, "Ge 4p": 0.3, "Te 5s": 0.003, "Te 5p": 0.082}}, "ground_state": {"method": "r²SCAN+rVV10", "program": "our DFT code", "energy_above_hull_meV_per_atom": 48, "magnetic_order": "ferromagnetic", "kind_of_order_is_decided_in_this_method": false}, "notes_on_the_results": {"notes": ["Part of Y 4d lies far down, among the s bands, which pull its lower mark down to −7.4 eV, so that isn't given as a value.", "Within 1.5 eV of the Fermi level the density of states, per eV and atom and averaged over about 0.1 eV, is highest (0.95) at −1.20 eV. It stays above half of that from −2.03 to −0.18 eV, which reaches beyond those 1.5 eV. Within 1.5 eV of the Fermi level it is lowest (0.13) at +0.30 eV.", "The remaining notes are on the crystal's structure and ground state.", "The magnetic order is undecided, since the lowest states are too close to rank with confidence. DFT often gives a metal weak moments that the real one lacks, so this one's may not be real."]}, "run_times": {"this_property": ["Our DFT code, r²SCAN+rVV10 single point with density of states, 3 runs (16 atoms, 10×10×10 k-mesh for the density of states, spin-polarised): from 94 s to 4.6 min (both of those: 5×5×5 k-mesh) on 16 vCPUs, summing to 8.5 min."]}}